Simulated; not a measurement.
{"formula": "InGaBr3", "space_group": "P2_1/c", "property": "electric field gradients and quadrupole couplings", "method": {"name": "r²SCAN+rVV10", "program": "dft", "known_error": "In our tests on 74 crystals, 83 quadrupole couplings of various elements lay typically 10% from the measured ones, and within 25% four times in five, though small ones can be far off."}, "notes": ["The gradients are for atoms at rest. Vzz is the tensor's principal value of largest size. A coupling is the size of eQVzz/h, for the isotope's tabulated quadrupole moment Q (Stone, IAEA, INDC(NDS)-0833, 2021). A site's number counts its element's sites in the structure's order.", "Spin–orbit coupling is left out, which can move the gradients at and beside In. In our tests it moved some heavy elements' by next to nothing, and Bi's in Bi₂Se₃ by over half.", "The remaining notes are on the crystal's structure and ground state.", "The gap of a halide in r²SCAN+rVV10 is typically 25 to 35% too narrow, by our tests."], "values": {"sites": {"In": {"Vzz_1e21_V_per_m2": 2.8, "asymmetry": 0.74, "isotope": "115In", "quadrupole_coupling_size_MHz": 52.3, "highest_NQR_line_MHz": 8.31}, "Ga": {"Vzz_1e21_V_per_m2": -9.16, "asymmetry": 0.17, "isotope": "69Ga", "quadrupole_coupling_size_MHz": 37.9, "highest_NQR_line_MHz": 19.0}, "Br1": {"Vzz_1e21_V_per_m2": 27.6, "asymmetry": 0.11, "Vzz_axis": "towards a neighbouring Ga", "isotope": "79Br", "quadrupole_coupling_size_MHz": 206, "highest_NQR_line_MHz": 103}, "Br2": {"Vzz_1e21_V_per_m2": 28.9, "asymmetry": 0.27, "Vzz_axis": "towards a neighbouring Ga", "isotope": "79Br", "quadrupole_coupling_size_MHz": 216, "highest_NQR_line_MHz": 109}, "Br3": {"Vzz_1e21_V_per_m2": 27.6, "asymmetry": 0.38, "Vzz_axis": "towards a neighbouring Ga", "isotope": "79Br", "quadrupole_coupling_size_MHz": 206, "highest_NQR_line_MHz": 105}}}, "structure": {"cell": {"a": 7.148, "b": 8.701, "c": 12.293, "beta": 122.23}, "sites": [["In", "4e", 0.1989, 0.1287, 0.2481], ["Ga", "4e", 0.1351, 0.5959, 0.0608], ["Br", "4e", 0.0483, 0.1784, 0.9269], ["Br", "4e", 0.331, 0.6881, 0.9665], ["Br", "4e", 0.3989, 0.507, 0.2731]], "relaxed_in": "r²SCAN+rVV10", "starting_structure": "a calculated one from the Open Quantum Materials Database"}, "ground_state": {"method": "r²SCAN+rVV10", "program": "dft", "energy_above_hull_meV_per_atom": 0, "magnetic_order": "none"}, "notes_on_the_results": {"notes": ["By Löwdin's projections, Br1's p orbital along the axis of Vzz holds 1.59 electrons, and the two across it 1.85 each on average; Br2's p orbital along the axis of Vzz holds 1.59 electrons, and the two across it 1.85 each on average; Br3's p orbital along the axis of Vzz holds 1.59 electrons, and the two across it 1.85 each on average. These counts move charge from anions to cations, so they compare only between sites with like neighbours, and to about 0.03 electron. In our tests such counts followed large changes of a gradient, but not always those of about 10%."]}, "run_times": {"this_property": ["r²SCAN+rVV10 single point with electric field gradients (20 atoms, 72 k-points): 13 s on 16 vCPUs (Intel Xeon).", "r²SCAN+rVV10 single point (20 atoms, 72 k-points): 15 s on 16 vCPUs (AMD EPYC).", "Together these used 7.5 vCPU-minutes."]}}